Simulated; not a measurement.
{"formula": "BaSrPt2Ga2", "space_group": "P-3m1", "property": "orbital make-up of the electronic states", "method": {"name": "r²SCAN, with Löwdin's projections of the states", "program": "our DFT code", "known_error": "In our tests on 61 crystals, our DFT code and VASP agreed within 0.05 eV on a centre and 1 point on a share nine times in ten, but another choice of orbitals often changes a share by 10 to 60% of itself, and typically moves a centre by 0.1 eV, or by 0.3 for an early metal's d and 0.7 for a metal's p."}, "notes": ["Our DFT code projects the states on free atoms' orbitals, made orthogonal by Löwdin's method, and our own script averages over energy, so counts and shares are approximate.", "A shell's centre is the mean energy of the middle 80% of its filled states, over all its element's atoms, and its marks are the means around their 10% and 90% points. Its count includes its share of the bonds, so a formally empty shell has one too.", "Energies are from the Fermi level, and states are counted down to −12 eV, or −17 for Ba 5p, Ga 4s and Ga 4p. A shell may have gaps between its marks, so its centre is a mean and needn't be a level. Weight in a distant band can pull a mark far out, and the centre too.", "Densities of states are of both spins, and are converged to about 5%, except beside narrow peaks and in dips. Those at the Fermi level are averaged over about 0.1 eV, so beside a steep edge they take in its tail.", "The rest of the states lies in shells that aren't named, such as most elements' outer s, or in no orbital, as between the atoms. Most metals' empty p shells aren't projected on, so their neighbours' counts and shares take in part of that weight.", "The empty d shells of Ba and Sr are projected on for the shares, and not for the counts.", "The d shells of Ba and Sr are wide enough to take in part of the neighbours' states, so their weight at the Fermi level can be too high.", "These states are calculated without spin–orbit coupling, which would split Ba 5p and Pt 5d."], "structure": {"cell": {"a": 4.354, "c": 9.263}, "sites": [["Ba", "1a", 0, 0, 0], ["Sr", "1b", 0, 0, 0.5], ["Pt", "2d", "1/3", "2/3", 0.2633], ["Ga", "2d", "1/3", "2/3", 0.7377]], "relaxed_in": "r²SCAN", "starting_structure": "a calculated one from the Alexandria database"}, "values": {"filled_shells": {"Ba 5p": {"electrons_per_atom": 5.9, "centre_eV": -13.79, "lower_mark_eV": -14.1, "upper_mark_eV": -13.3}, "Pt 5d": {"electrons_per_atom": 9.2, "centre_eV": -3.24, "lower_mark_eV": -4.3, "upper_mark_eV": -2.4}, "Ga 4s": {"electrons_per_atom": 1.5, "centre_eV": -6.43, "lower_mark_eV": -7.9, "upper_mark_eV": -1.6}, "Ga 4p": {"electrons_per_atom": 2.4, "centre_eV": -2.66, "lower_mark_eV": -4.9, "upper_mark_eV": -0.3}}, "states_at_the_fermi_level_per_eV_per_atom": 0.54, "mean_states_per_eV_per_atom_in_ranges_from_the_fermi_level": {"−1.5 to 0 eV": 0.39, "−0.3 to 0 eV": 0.51, "0 to 0.3 eV": 0.64, "0 to 1.5 eV": 0.69}, "shares_at_the_fermi_level_percent": {"Ga 4p": 45, "Ba 5d": 16, "Pt 5d": 14, "Sr 4d": 11, "Ga 4s": 3, "the rest": 11}, "states_at_the_fermi_level_per_eV_per_atom_of_its_element": {"Ba 5d": 0.51, "Sr 4d": 0.37, "Pt 5d": 0.22, "Ga 4s": 0.053, "Ga 4p": 0.72}}, "ground_state": {"method": "r²SCAN", "program": "our DFT code", "energy_above_hull_meV_per_atom": 52, "magnetic_order": "none"}, "notes_on_the_results": {"notes": ["Within 1.5 eV of the Fermi level the density of states, per eV and atom and averaged over about 0.1 eV, is highest (0.90) at +0.40 eV. Within 1.5 eV of the Fermi level it is lowest (0.18) at −0.90 eV."]}, "run_times": {"this_property": ["Our DFT code, r²SCAN single point with density of states, 2 runs (6 atoms, 400 k-points, 2,023-point k-mesh for the density of states): 13 to 14 s each on 16 vCPUs (AMD EPYC).", "Of these, the runs added for the analysis of the shells (methods run: r²SCAN) used 3.7 vCPU-minutes.", "Of these, the runs added for the analysis of the Fermi level (methods run: r²SCAN) used 3.5 vCPU-minutes.", "A calculation may also rest on runs that weren't added for it."]}}